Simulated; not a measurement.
{"formula": "Pd15PtZn4", "space_group": "P4/mmm", "property": "orbital make-up of the electronic states", "method": {"name": "r²SCAN, with Löwdin's projections of the states", "program": "our DFT code", "known_error": "In our tests on 61 crystals, our DFT code and VASP agreed within 0.05 eV on a centre and 1 point on a share nine times in ten, but another choice of orbitals often changes a share by 10 to 60% of itself, and typically moves a centre by 0.1 eV, or by 0.3 for an early metal's d and 0.7 for a metal's p."}, "notes": ["Our DFT code projects the states on free atoms' orbitals, made orthogonal by Löwdin's method, and our own script averages over energy, so counts and shares are approximate.", "A shell's centre is the mean energy of the middle 80% of its filled states, over all its element's atoms, and its marks are the means around their 10% and 90% points. Its count includes its share of the bonds, so a formally empty shell has one too.", "In our tests against measurement (in arXiv:1505.05245 and arXiv:2007.11150), r²SCAN put the d states of Zn and Cd 1.6 to 3.2 eV too high.", "Energies are from the Fermi level, and states are counted down to −12 eV, or −17 for Zn 3d. A shell may have gaps between its marks, so its centre is a mean and needn't be a level. Weight in a distant band can pull a mark far out, and the centre too.", "Densities of states are of both spins, and are converged to about 5%, except beside narrow peaks and in dips. Those at the Fermi level are averaged over about 0.1 eV, so beside a steep edge they take in its tail.", "The rest of the states lies in shells that aren't named, such as most elements' outer s, or in no orbital, as between the atoms. Most metals' empty p shells aren't projected on, so their neighbours' counts and shares take in part of that weight.", "These states are calculated without spin–orbit coupling, which would split Pt 5d."], "values": {"filled_shells": {"Pd 4d": {"electrons_per_atom": 9.4, "centre_eV": -2.62, "lower_mark_eV": -4.7, "upper_mark_eV": -0.7}, "Pt 5d": {"electrons_per_atom": 9.0, "centre_eV": -2.74, "lower_mark_eV": -4.9, "upper_mark_eV": -0.3}, "Zn 3d": {"electrons_per_atom": 10.0, "centre_eV": -6.98, "lower_mark_eV": -7.1, "upper_mark_eV": -6.3}}, "states_at_the_fermi_level_per_eV_per_atom": 1.2, "mean_states_per_eV_per_atom_in_ranges_from_the_fermi_level": {"−1.5 to 0 eV": 1.48, "−0.3 to 0 eV": 1.38, "0 to 0.3 eV": 0.79, "0 to 1.5 eV": 0.36}, "shares_at_the_fermi_level_percent": {"Pd 4d": 79, "Pt 5d": 7, "the rest": 13}, "states_at_the_fermi_level_per_eV_per_atom_of_its_element": {"Pd 4d": 1.27, "Pt 5d": 1.74, "Zn 3d": 0.016}}, "structure": {"cell": {"a": 3.872, "c": 19.478}, "sites": [["Pd", "1a", 0, 0, 0], ["Pd", "2e", 0, 0.5, 0.5], ["Pd", "2g", 0, 0, 0.2018], ["Pd", "2g", 0, 0, 0.4004], ["Pd", "4i", 0, 0.5, 0.1031], ["Pd", "4i", 0, 0.5, 0.301], ["Pt", "1c", 0.5, 0.5, 0], ["Zn", "2h", 0.5, 0.5, 0.2018], ["Zn", "2h", 0.5, 0.5, 0.4004]], "relaxed_in": "r²SCAN", "starting_structure": "a calculated one from the Alexandria database"}, "ground_state": {"method": "r²SCAN", "program": "our DFT code", "energy_above_hull_meV_per_atom": 34, "magnetic_order": "none"}, "notes_on_the_results": {"notes": ["Within 1.5 eV of the Fermi level the density of states, per eV and atom and averaged over about 0.1 eV, is highest (2.46) at −1.45 eV. Within 1.5 eV of the Fermi level it is lowest (0.18) at the upper end of that range."]}, "run_times": {"this_property": ["Our DFT code, r²SCAN single point with density of states (20 atoms, 243 k-points, 1,156-point k-mesh for the density of states): 75 s on 16 vCPUs (Intel Xeon)."]}}